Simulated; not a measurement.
{"formula": "MgHf6Rh5", "space_group": "Immm", "property": "optical response and colour of a metal", "method": {"name": "r²SCAN", "program": "dft", "known_error": "In our tests on 21 metals, its reflectance near 633 nm missed the measured one by 4 percentage points in the median, but by 19 to 28 in copper, TiN and AuAl₂, and in an earlier test by 38 in VN."}, "notes": ["The spectrum is that of independent particles, without local fields or spin–orbit coupling. The free electrons' damping isn't calculated, but taken as 0.1 eV. The transitions between bands are smeared by 0.1 eV, and their lifetimes, which would smooth peaks and dips, are left out.", "A reflectance is a flat surface's at normal incidence, and the colour is that of its mirror reflection in daylight. They and ε are means over polarisations. The film is free-standing and has that mean ε, and the sunlight is AM1.5G. The sphere is far smaller than the wavelength, and a value for a range is a mean over photon energy. The dip is the lowest clear local minimum from 390 to 750 nm, and its place is only rough.", "The lowest plasmon is taken as the first energy at which ε₁ rises through zero with an ε₂ under 2, or under 5 if that zero is sharp. The strongest peak of energy loss can lie far higher. Over 8 eV ε₁ often grazes zero, so the plasmon can be many eV wide, and another zero could have counted. Its energy hasn't been tested against measurement."], "structure": {"cell": {"a": 4.592, "b": 6.516, "c": 14.245}, "sites": [["Mg", "2a", 0, 0, 0], ["Hf", "4h", 0, 0.2377, 0.5], ["Hf", "8l", 0, 0.2509, 0.1711], ["Rh", "2d", 0.5, 0, 0.5], ["Rh", "4i", 0, 0, 0.33], ["Rh", "4j", 0.5, 0, 0.1431]], "relaxed_in": "r²SCAN", "starting_structure": "a calculated one from the Alexandria database"}, "values": {"unscreened_plasma_energy_of_free_electrons_eV": 3.11, "least_unscreened_plasma_energy_over_polarisations_eV": 2.48, "polarisation_of_plasmon_and_onset": "along b", "lowest_plasmon_eV": 13.27, "interband_onset_eV": null, "reflectance_percent": {"450 nm": 37, "550 nm": 47, "633 nm": 50, "650 nm": 52}, "permittivity_at_633_nm": {"ε1": -2.2, "ε2": 13}, "dip_in_reflectance": {"wavelength_nm": 450, "reflectance_percent": 37}, "interband_ε2": {"0.5 eV": 127, "0.75 eV": 67, "1 eV": 39, "1.25 eV": 28, "1.5 eV": 20, "2 eV": 13, "3 eV": 11, "5 eV": 12}, "plasmonic_quality_−ε1/ε2_at_633_nm": 0.17, "colour_CIELAB": {"L*": 74, "a*": 0, "b*": 9, "C*": 9}, "sunlight_absorbed_by_an_opaque_piece_percent": 41, "daylight_through_a_10_nm_film_percent": 34, "width_of_hyperbolic_range_eV": 0.0, "absorption_of_a_small_sphere_in_water_um2_per_um3": {"400 to 700 nm": 19, "700 to 1350 nm": 5.6}, "mean_interband_ε2_from_800_to_2500_nm": 50}, "ground_state": {"method": "r²SCAN", "program": "dft", "energy_above_hull_meV_per_atom": 99, "magnetic_order": "none"}, "notes_on_the_results": {"notes": ["The free electrons' plasma energy is 3.11 eV (3.3 along a, 3.4 along b and 2.5 along c). The plasmon is given for light polarised along b, where the crystal conducts best. That polarisation's ε₁ first rises through zero at 2.02 eV, but with an ε₂ of 13 that is too damped to count as a plasmon. The lowest zero that is sharp, or has little loss, is the plasmon at 13.27 eV.", "Up to 8 eV, the mean ε₂ of the transitions between bands has a local peak of 16 at 4.2 eV. For light polarised along b, the ε₂ of the transitions between bands is already over 1 at 0.3 eV, the lowest energy that is looked at, so no onset is given. A clear window, in which it stays under 1 just above the plasmon, is looked for only where the plasmon lies under 5 eV.", "At 633 nm, depending on the polarisation, it reflects 50% along a, 48% along b and 54% along c, a contrast of 6 points.", "The absorption of a small sphere of it in water has no strong, clear peak between 0.5 and 5 eV, but rises to 43 μm² per μm³ by 5 eV. The sphere's plasmon needs ε₁ near −3.5 and a small ε₂.", "From 2.02 eV to 2.53 eV, ε₁ is negative for one polarisation and positive for another, and that is the widest of several such stretches. But to count as hyperbolic it has to be larger in size than ε₂ in both, and no such range is 0.05 eV wide. Within that stretch it comes nearest at 2.35 eV, where ε is −0.05 + 11i along a, 1.4 + 14i along b and −1.3 + 12i along c."]}, "run_times": {"this_property": ["r²SCAN single point with independent-particle optics (12 atoms, 320 k-points, 160-point k-mesh for the optics, 245 bands, k·p interpolation between the k-points): 7.9 min on 4 vCPUs (Intel Xeon)."]}}